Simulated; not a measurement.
{"formula": "Hg5O4Br2", "space_group": "Ibam", "property": "elastic stiffness", "method": {"name": "r²SCAN, from the stresses under strains of about 1% with the atoms relaxed, at 0 K", "program": "dft", "known_error": "In our tests of r²SCAN on semiconductors and insulators without moments, the bulk modulus was typically 6% from the measured one (167 crystals), and the shear modulus 4%, mostly too high (57). The strained cells have tetrahedra with Blöchl's correction."}, "notes": ["The constants are the independent ones, in Voigt's notation, with x along a and y in the plane of a and b.", "The first three moduli are a polycrystal's, as Hill's means of Reuss's and Voigt's bounds, and they give the sound speeds and the Debye temperature. The hydrostatic bulk modulus is a single crystal's, in the limit of zero pressure. The minimum conductivity is Cahill's estimate of what vibrations alone would carry in the same solid fully disordered, at high temperature, and isn't the crystal's.", "An elastically stable crystal can still have unstable vibrations.", "The values leave out spin–orbit coupling."], "caution": "The crystal's structure or ground state is in some doubt; see the notes after the results.", "values": {"bulk_modulus_GPa": 53.0, "shear_modulus_GPa": 14.2, "young_modulus_GPa": 39.2, "poisson_ratio": 0.38, "elastically_stable": true, "elastic_constants_GPa": {"C11": 88.8, "C12": 26.3, "C13": 52.4, "C22": 73.9, "C23": 38.7, "C33": 89.0, "C44": 9.3, "C55": 14.4, "C66": 9.0}, "density_g_per_cm3": 9.26, "hydrostatic_bulk_modulus_GPa": 51.9, "bulk_modulus_bounds_GPa": [51.9, 54.1], "shear_modulus_bounds_GPa": [12.9, 15.5], "universal_anisotropy_index": 1.0, "bulk_over_shear_modulus": 3.72, "young_moduli_along_x_y_z_GPa": [57.7, 56.9, 50.0], "linear_compressibilities_along_x_y_z_per_TPa": [6.52, 9.5, 3.27], "longitudinal_sound_speed_km_per_s": 2.79, "transverse_sound_speed_km_per_s": 1.24, "mean_sound_speed_km_per_s": 1.4, "debye_temperature_K": 153, "minimum_lattice_thermal_conductivity_W_per_m_K": 0.4}, "structure": {"cell": {"a": 6.247, "b": 12.058, "c": 11.678}, "sites": [["Hg", "4a", 0, 0, 0.25], ["Hg", "8g", 0, 0.3433, 0.25], ["Hg", "8j", 0.2148, 0.1421, 0], ["O", "16k", 0.2028, 0.1437, 0.178], ["Br", "8j", 0.2313, 0.3924, 0]], "relaxed_in": "r²SCAN", "starting_structure": "a measured one from the Crystallography Open Database"}, "ground_state": {"method": "r²SCAN", "program": "dft", "energy_above_hull_meV_per_atom": 0, "magnetic_order": "none"}, "notes_on_the_results": {"notes": ["The remaining notes are on the crystal's structure and ground state.", "The ground state's band edges weren't searched for again with spin–orbit coupling, so its gap with that may be too wide.", "In r²SCAN, a gap as narrow as this crystal's is often half the real one, or less."]}, "run_times": {"this_property": ["r²SCAN relaxation in a fixed cell for the elastic constants, 6 runs (22 atoms, 9×9×9 k-mesh): from 58 s (6 steps) to 2.5 min (5 steps) on 16 vCPUs (Intel Xeon), summing to 9.5 min."]}}